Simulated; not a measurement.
{"material": "amorphous SiO₂/largely crystalline HfO₂ with an oxide layer of 50% Sc and 50% Tc", "family": "dipole layers between amorphous silica and largely crystalline hafnia", "design": {"dopant": "Sc", "codopant": "Tc", "share": 50}, "added_cations_1e14_per_cm2": {"Sc": 3.63, "Tc": 3.63}, "method": "Learned potentials made this structure. NEP89 quenched the two films, and PET-MAD relaxed them, and then, with every mass set to 25 u, melted the middle of the stack at 5000 K, held it at 3200 K for 4.5 ps, cooled it to 1400 K in 9 ps and then to 100 K, and relaxed it. r²SCAN at 500 eV (PAW, Γ point, dipole correction) then relaxed it for up to 12 steps, towards 0.12 eV/Å. Atoms tagged 0 stayed where the potentials put them, and those tagged 2 moved as one body. The undoped stacks' and crystalline oxides' values were calculated beforehand in the DFT code, with the same PAW files. A threshold shift is the vacuum step of a blank, which is the same stack with a layer of HfO₂, less this stack's. In trials with Tc alone, no chain of bonds joined the silica to the hafnia in 8 of 11 cells. The shift of such a cell is that of two separate faces with the oxide between them, and not of a bonded gate stack.", "check_against_measurements": "This method missed its check: for six elements, differences between mean shifts were 0.32 V off, where 0.25 was allowed and predicting no change gives 0.44. That supports a large change's direction, and not its size. The other quantities are unchecked. Measured with Sc alone, in other stacks: −0.05 V for a whole film of its oxide, with fixed charge taken out (Adachi et al., ECS Transactions 11(4), 157, 2007). No measured shift was compared for Tc.", "limits": "There is no silicon channel, gate metal or fixed charge, and the layer was put at the interface by hand. The potentials have no explicit long-range electrostatics. PET-MAD's energies favour large dipoles more than r²SCAN's do, so it probably exaggerates differences between layers. The slab's free faces can set its gap. The melt's height is fixed by an assumed volume for each oxide, which the added thickness mostly repeats.", "note": "This is one small glass. Its step scatters from glass to glass by 0.6 to 1.2 V, depending on the layer, so only the mean of many is a prediction. A state's shares are as the DFT code divides it among the atoms, and another division would give other shares.", "zero_of_the_shifts": "The blank only adds HfO₂ to HfO₂, which should shift nothing, yet its vacuum step lies 0.26 ± 0.05 V from that of the stack with no layer, for an unknown cause. So the zero of these shifts is unsure by about that much, and those from the blank were mostly more negative than the measured ones. This layer's mean shift is negative from the blank and positive from the stack with no layer, so the calculation doesn't show which way it moves a threshold.", "threshold_shift_of_all_cells_V": {"mean": -0.241, "standard_error": 0.084, "cells": 105, "mean_from_the_stack_with_no_layer": 0.039}, "r2SCAN": {"vacuum_step_hafnia_less_silica_eV": -1.312, "slab_gap_eV": 0.988, "highest_filled_state_shares": {"O": 0.96, "Si": 0.0, "Hf": 0.04, "Sc": 0.0, "Tc": 0.0}, "lowest_empty_state_shares": {"O": 0.44, "Si": 0.0, "Hf": 0.03, "Sc": 0.01, "Tc": 0.51}, "threshold_shift_V": -0.273, "largest_force_left_eV_per_angstrom": 0.097, "dopants": {"Sc": {"effective_coordination_number": 5.22, "oxygen_bond_angstrom": 2.116, "share_of_its_oxygens_on_Si": 0.18, "share_of_its_oxygens_on_Hf": 0.68}, "Tc": {"effective_coordination_number": 4.3, "oxygen_bond_angstrom": 1.756, "share_of_its_oxygens_on_Si": 0.0, "share_of_its_oxygens_on_Hf": 0.53}}, "Si_O_Si_bridges": 46, "oxygens_on_one_Si": 4, "O_O_bonds": 0}, "structure_from_the_learned_potentials": {"cell_angstrom": [10.5, 10.5, 31.0], "elements": "O O Si O O O O Si O O O Si O O O Si O Si Si O O O O O O O Si O Si Si O O O Si O O Si O Si O Si O O O O Si O O Si O Si O O O O Si O O Si O O Si Si O O Si Si O Si Si O O O Hf O Hf O Hf Hf Hf Hf Hf O O O O O Hf O O O O O O O Hf O Hf O Hf O Hf O O Hf O Hf O Hf O O O Hf O O O O Hf O O O O O Hf O Hf Hf O O O Hf O Hf O O O O Hf O Hf O O O O O Sc O O O O O O O Sc O Tc O O O O O O Tc O O Sc Sc O Tc Tc O O", "tags": "0111011001111001111101001101100101010000011001100000110001111011000011011112221212222212111212112221222111221211112221221212112112111111222221211111111111111111111111111111", "positions_angstrom": [[8.967, 6.445, 8.541], [10.042, 10.356, 13.002], [1.503, 3.418, 12.433], [4.299, 5.219, 12.22], [9.405, 0.626, 8.427], [8.648, 5.742, 13.222], [9.41, 4.916, 10.716], [9.169, 3.607, 6.672], [5.308, 5.463, 5.714], [5.697, 3.043, 13.177], [5.972, 7.069, 12.659], [6.404, 6.65, 11.121], [3.581, 7.908, 12.333], [7.286, 8.563, 8.305], [1.901, 3.538, 7.954], [0.782, 0.422, 12.147], [8.449, 10.425, 10.944], [2.031, 4.358, 9.382], [9.625, 10.327, 9.824], [2.971, 9.402, 10.089], [4.008, 9.13, 7.794], [3.614, 4.749, 9.494], [6.119, 5.39, 8.146], [0.86, 5.498, 9.215], [4.611, 10.445, 11.787], [7.918, 8.462, 16.194], [3.455, 10.267, 8.79], [6.916, 5.122, 11.25], [3.348, 9.392, 11.68], [6.698, 5.622, 6.594], [3.082, 10.198, 5.632], [0.476, 0.34, 10.543], [2.336, 0.606, 7.966], [8.473, 10.246, 12.586], [7.866, 4.524, 6.247], [0.923, 1.941, 12.591], [9.377, 0.523, 6.8], [7.292, 7.122, 6.239], [1.704, 3.716, 6.352], [3.676, 7.601, 5.498], [1.979, 0.696, 6.371], [2.104, 10.062, 12.457], [5.172, 6.774, 10.072], [3.804, 6.419, 7.678], [4.608, 0.813, 9.312], [4.31, 3.604, 12.485], [7.556, 0.938, 13.241], [8.884, 2.026, 6.348], [8.414, 7.812, 9.216], [9.402, 3.874, 8.258], [4.685, 5.792, 8.869], [0.396, 0.261, 6.223], [1.673, 3.685, 10.821], [4.108, 2.59, 11.212], [2.661, 4.949, 5.789], [9.754, 5.168, 9.162], [0.123, 4.007, 5.99], [0.524, 4.448, 13.189], [6.981, 2.252, 12.497], [4.121, 6.357, 14.589], [7.666, 7.522, 10.622], [7.172, 8.71, 6.671], [8.362, 4.782, 11.924], [6.472, 1.734, 11.035], [8.358, 9.813, 6.302], [4.127, 9.036, 6.177], [3.829, 6.07, 6.096], [2.122, 2.226, 5.795], [4.39, 6.651, 13.048], [4.946, 1.25, 10.831], [5.762, 9.239, 6.005], [9.709, 8.748, 9.427], [2.34, 5.12, 18.127], [5.611, 7.656, 21.504], [2.976, 2.663, 19.223], [3.859, 9.385, 23.967], [0.358, 5.504, 25.447], [2.106, 1.549, 25.07], [2.147, 2.786, 21.365], [7.355, 4.141, 23.977], [9.692, 1.614, 21.537], [2.108, 6.801, 25.075], [9.097, 5.551, 23.495], [7.359, 7.949, 25.502], [9.095, 0.3, 23.484], [0.357, 7.947, 25.497], [0.287, 3.246, 21.974], [0.357, 4.138, 23.972], [6.292, 1.095, 20.458], [4.091, 6.63, 20.534], [3.932, 3.976, 21.792], [5.61, 8.271, 23.686], [7.759, 5.117, 18.22], [2.106, 5.55, 23.491], [0.094, 8.917, 21.778], [3.652, 7.925, 18.795], [7.355, 2.696, 25.499], [7.357, 9.387, 23.967], [9.104, 3.025, 23.683], [8.978, 7.623, 21.379], [9.106, 8.271, 23.683], [0.356, 9.386, 23.968], [7.352, 0.254, 25.441], [4.789, 9.067, 17.31], [7.74, 1.078, 19.037], [8.673, 2.719, 20.177], [9.103, 1.55, 25.069], [5.605, 3.024, 23.685], [4.461, 10.416, 20.446], [5.608, 5.553, 23.493], [5.406, 8.689, 19.771], [9.406, 3.656, 15.727], [10.12, 5.323, 14.704], [9.636, 5.675, 20.555], [3.858, 0.251, 25.44], [2.109, 3.021, 23.68], [0.357, 2.694, 25.492], [7.885, 4.67, 20.23], [5.604, 0.301, 23.481], [3.858, 7.946, 25.497], [7.228, 3.802, 21.952], [2.107, 8.271, 23.683], [4.142, 9.148, 21.905], [5.609, 6.8, 25.08], [3.851, 1.512, 21.492], [3.86, 4.91, 19.583], [5.605, 1.547, 25.07], [2.565, 7.622, 16.957], [1.689, 7.635, 19.554], [0.349, 0.254, 25.44], [5.549, 2.764, 21.476], [2.539, 1.076, 16.864], [0.82, 5.887, 19.278], [8.273, 5.848, 15.865], [0.147, 8.761, 17.079], [5.7, 3.915, 19.819], [7.354, 5.504, 25.457], [9.106, 6.801, 25.079], [3.854, 2.693, 25.499], [3.857, 4.138, 23.974], [2.104, 0.298, 23.487], [3.98, 3.456, 16.725], [3.857, 5.503, 25.449], [7.367, 8.804, 21.872], [7.986, 8.849, 13.138], [0.687, 9.521, 20.016], [2.912, 3.417, 13.287], [9.262, 0.267, 19.996], [4.544, 6.199, 18.031], [1.927, 4.586, 20.461], [7.25, 10.028, 17.892], [7.177, 6.449, 20.933], [1.46, 6.034, 15.406], [8.936, 7.459, 17.642], [6.055, 0.429, 15.659], [7.914, 4.128, 16.65], [10.31, 6.096, 17.6], [10.05, 7.416, 14.893], [8.249, 3.248, 12.406], [1.749, 9.02, 14.842], [7.945, 2.566, 17.628], [6.505, 3.877, 15.81], [3.609, 2.072, 17.68], [5.021, 1.204, 18.14], [2.902, 9.866, 19.38], [3.364, 5.755, 16.379], [7.692, 7.439, 14.348], [5.898, 8.324, 15.058], [1.072, 7.905, 15.852], [6.228, 9.434, 16.388], [1.004, 1.09, 20.867], [9.416, 8.122, 19.521]]}, "structure_after_r2SCAN": {"cell_angstrom": [10.5, 10.5, 31.0], "elements": "O O Si O O O O Si O O O Si O O O Si O Si Si O O O O O O O Si O Si Si O O O Si O O Si O Si O Si O O O O Si O O Si O Si O O O O Si O O Si O O Si Si O O Si Si O Si Si O O O Hf O Hf O Hf Hf Hf Hf Hf O O O O O Hf O O O O O O O Hf O Hf O Hf O Hf O O Hf O Hf O Hf O O O Hf O O O O Hf O O O O O Hf O Hf Hf O O O Hf O Hf O O O O Hf O Hf O O O O O Sc O O O O O O O Sc O Tc O O O O O O Tc O O Sc Sc O Tc Tc O O", "tags": "0111011001111001111101001101100101010000011001100000110001111011000011011112221212222212111212112221222111221211112221221212112112111111222221211111111111111111111111111111", "positions_angstrom": [[8.967, 6.445, 8.541], [9.991, 10.383, 12.979], [1.416, 3.466, 12.445], [4.224, 5.211, 12.154], [9.405, 0.626, 8.427], [8.542, 5.84, 13.086], [9.387, 4.891, 10.7], [9.169, 3.607, 6.672], [5.308, 5.463, 5.714], [5.616, 3.064, 13.161], [5.9, 7.053, 12.571], [6.375, 6.65, 11.046], [3.499, 7.909, 12.264], [7.286, 8.563, 8.305], [1.901, 3.538, 7.954], [0.748, 0.456, 12.148], [8.42, 10.535, 10.907], [2.028, 4.358, 9.382], [9.616, 10.353, 9.823], [2.929, 9.424, 10.077], [4.008, 9.13, 7.794], [3.617, 4.74, 9.491], [6.119, 5.39, 8.146], [0.86, 5.498, 9.215], [4.588, 10.431, 11.782], [7.454, 8.533, 16.01], [3.455, 10.267, 8.79], [6.851, 5.112, 11.145], [3.301, 9.414, 11.662], [6.698, 5.622, 6.594], [3.082, 10.198, 5.632], [0.462, 0.368, 10.545], [2.336, 0.606, 7.966], [8.429, 10.319, 12.536], [7.866, 4.524, 6.247], [0.862, 1.977, 12.598], [9.377, 0.523, 6.8], [7.292, 7.122, 6.239], [1.704, 3.716, 6.352], [3.676, 7.601, 5.498], [1.979, 0.696, 6.371], [2.079, 10.106, 12.45], [5.131, 6.825, 10.036], [3.804, 6.419, 7.678], [4.608, 0.813, 9.312], [4.224, 3.6, 12.465], [7.521, 0.987, 13.25], [8.884, 2.026, 6.348], [8.414, 7.812, 9.216], [9.402, 3.874, 8.258], [4.685, 5.792, 8.869], [0.396, 0.261, 6.223], [1.646, 3.722, 10.838], [4.02, 2.549, 11.226], [2.661, 4.949, 5.789], [9.754, 5.168, 9.162], [0.123, 4.007, 5.99], [0.412, 4.475, 13.204], [6.914, 2.285, 12.501], [4.099, 6.408, 14.494], [7.652, 7.511, 10.608], [7.172, 8.71, 6.671], [8.288, 4.8, 11.856], [6.416, 1.763, 11.042], [8.358, 9.813, 6.302], [4.127, 9.036, 6.177], [3.829, 6.07, 6.096], [2.122, 2.226, 5.795], [4.306, 6.654, 12.943], [4.907, 1.242, 10.836], [5.762, 9.239, 6.005], [9.689, 8.761, 9.475], [2.018, 5.235, 17.844], [5.269, 7.834, 21.185], [2.515, 2.836, 18.887], [3.502, 9.551, 23.615], [0.001, 5.67, 25.095], [1.75, 1.715, 24.718], [1.773, 2.922, 21.041], [6.998, 4.307, 23.625], [9.352, 1.728, 21.194], [1.751, 6.967, 24.723], [8.741, 5.718, 23.143], [7.003, 8.115, 25.15], [8.738, 0.467, 23.132], [0.0, 8.113, 25.146], [-0.08, 3.361, 21.642], [0.0, 4.304, 23.62], [5.932, 1.22, 20.125], [3.748, 6.783, 20.25], [3.587, 4.112, 21.445], [5.253, 8.437, 23.334], [7.476, 5.38, 17.923], [1.749, 5.716, 23.14], [-0.268, 9.038, 21.425], [3.316, 8.041, 18.516], [6.998, 2.862, 25.148], [7.0, 9.553, 23.615], [8.747, 3.191, 23.331], [8.621, 7.723, 21.091], [8.75, 8.437, 23.331], [-0.001, 9.552, 23.617], [6.995, 0.42, 25.089], [4.456, 9.151, 16.948], [7.395, 1.227, 18.758], [8.336, 2.85, 19.826], [8.746, 1.717, 24.717], [5.249, 3.191, 23.334], [4.07, 10.574, 20.056], [5.252, 5.719, 23.142], [5.054, 8.85, 19.437], [9.044, 3.809, 15.493], [9.942, 5.493, 14.605], [9.282, 5.764, 20.222], [3.502, 0.417, 25.088], [1.752, 3.188, 23.328], [0.001, 2.86, 25.141], [7.521, 4.811, 19.924], [5.248, 0.468, 23.13], [3.501, 8.112, 25.146], [6.888, 3.905, 21.612], [1.751, 8.438, 23.331], [3.796, 9.328, 21.554], [5.252, 6.966, 24.728], [3.482, 1.661, 21.106], [3.524, 5.049, 19.32], [5.248, 1.713, 24.718], [2.257, 7.766, 16.707], [1.335, 7.719, 19.244], [-0.008, 0.42, 25.088], [5.192, 2.881, 21.156], [1.945, 1.284, 16.578], [0.473, 5.988, 18.951], [7.966, 6.026, 15.616], [-0.189, 8.925, 16.986], [5.356, 4.03, 19.49], [6.997, 5.67, 25.105], [8.749, 6.968, 24.727], [3.497, 2.86, 25.148], [3.5, 4.304, 23.622], [1.747, 0.465, 23.135], [3.574, 3.55, 16.412], [3.5, 5.67, 25.097], [7.028, 8.944, 21.527], [7.892, 8.91, 12.986], [0.302, 9.601, 19.635], [2.834, 3.47, 13.292], [8.885, 0.361, 19.677], [4.231, 6.316, 17.773], [1.562, 4.743, 20.178], [6.871, 10.352, 17.476], [6.814, 6.564, 20.65], [1.261, 6.291, 15.097], [8.534, 7.478, 17.35], [5.523, 0.695, 15.404], [7.569, 4.317, 16.381], [10.053, 6.211, 17.175], [9.791, 7.616, 14.723], [8.167, 3.294, 12.408], [1.379, 9.355, 14.816], [7.497, 2.805, 17.341], [6.136, 4.181, 15.554], [3.106, 2.195, 17.362], [4.442, 1.252, 17.894], [2.5, 9.96, 19.037], [3.069, 5.861, 16.132], [7.362, 7.555, 14.152], [5.602, 8.705, 14.584], [0.732, 8.135, 15.722], [5.828, 9.668, 16.026], [0.638, 1.227, 20.492], [9.031, 8.172, 19.207]]}, "run_times": ["melt and quench of 2 cells with the learned potential PET-MAD, 64 runs (172 atoms): 2,296 to 7,483 s each on 4 vCPUs (AMD EPYC, Intel Xeon).", "r²SCAN relaxation, 128 runs (172 atoms): 174 to 1,281 s each on 16 vCPUs (AMD EPYC, Intel Xeon).", "HSE06 single point, 4 runs (172 atoms): 741 to 2,002 s each on 16 vCPUs (AMD EPYC, Intel Xeon)."]}